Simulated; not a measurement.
{"material": "FeB₄ on diamond(110)", "family": "contacts to diamond", "design": {"semiconductor": "diamond", "face": "(110)", "contact": "FeB4", "termination": null}, "name": "FeB₄ on diamond(110)", "semiconductor": "diamond", "semiconductor_face": "(110)", "contact": "FeB4", "contact_structure": "relaxed from COD 1512396", "contact_space_group": "Pnnm", "spin": "none, so any magnetic order is left out", "terminating_element": null, "segregated_element": null, "method": "Periodic cells of alternating semiconductor and contact, each with two interfaces and its own orientation of the contact, which takes the strain. The learned potential PET-MAD chose each cell's endings and arrangement. Our DFT code then relaxed all but the semiconductor's middle in r²SCAN (PAW, 480 eV). A barrier joins r²SCAN's Fermi level to the bulk's HSE06 band edges through the electrostatic potential in that middle, with spin–orbit coupling in the valence edge. It and the interface energy are means of the cell's two interfaces. The interface energy is against the bulk semiconductor and the strained contact, whose strain energy is the learned potential's, at the chemical potentials given, which are in the middle of any range that is left free, and against the pure element for any added atoms. That with no reservoir has each cell at the potentials that favour it least, of those that the two crystals allow. A relaxation has settled once its forces are under 0.12 eV/Å and the next step promises under 0.03 eV, or once they are under 0.35 eV/Å and two steps have gained under 0.03 eV.", "check_against_measurements": {"summary": "This method failed its comparison with measurements on such contacts. Against published hole barriers of 38 contacts on bare or terminated diamond, it was 0.62 eV off (root mean square), and 0.31 eV too high on average. The difference between two contacts or terminations was 0.66 eV off, which ties with the 0.67 eV of predicting none. Compounds and interface energies are unchecked. That comparison came before terminated faces were made to keep their order, and a rerun of most of those cases was no better. The calculated gap is 5.30 eV, against a measured 5.47 (as quoted by Baumann and Nemanich, Journal of Applied Physics 83, 2072, 1998). So these values are this method's, and aren't known to be a real contact's.", "properties": {}}, "notes": ["every interface is clean and at 0 K; the search lets the outer 3 to 4 Å of each crystal mix, which for a reactive metal can take up most or all of the contact, as that may be only 11 Å thick", "the search is short and can miss the lowest arrangement, and the barriers have no image lowering or band bending", "the k-mesh is shifted to leave out the zone's centre, so states at a band's very edge aren't sampled; a negative barrier means that the Fermi level lies in the band, and its size is rough", "VASP supplied the band edges' small steps from the k-mesh to the true extrema, and the spin–orbit shift"], "electron_barrier_eV": 4.53, "hole_barrier_eV": 0.77, "hse06_band_gap_eV": 5.3, "interface_energy_J_per_m2": 3.86, "interface_energy_with_no_reservoir_J_per_m2": 3.93, "values_are": "means over the cells", "cells_without_a_result": 0, "barrier_standard_error_eV": 0.1, "barrier_standard_error_is": "from the 0.14 eV by which such a contact's cells usually scatter", "chemical_potentials_against_the_elements_eV": {"C": 0.0, "Fe": -0.23, "B": -0.06}, "cells": [{"contact_face": "(011)", "contact_strains_percent": [2.0, -3.4], "area_angstrom2": 26.9, "formula": "C90B40Fe10", "electron_barrier_eV": 4.58, "hole_barrier_eV": 0.71, "interface_energy_J_per_m2": 3.41, "k_mesh": [6, 4, 1], "largest_force_eV_per_angstrom": 0.308, "relaxation_settled": true, "thickest_mixed_layer_angstrom": 0.0, "contact_atoms": 50, "contact_atoms_over_3.6_angstrom_from_the_semiconductors": 30, "structure_from_the_learned_potential": {"lattice_angstrom": [[2.518, 3.561, 0.0], [-5.035, 3.561, 0.0], [-0.322, -1.931, 32.241]], "species": ["B", "B", "B", "B", "B", "B", "B", "B", "Fe", "Fe", "B", "B", "B", "B", "C", "C", "C", "C", "C", "C", "C", "C", "C", "C", "C", "C", "C", "C", "C", "C", "C", "C", "C", "C", "C", "C", "C", "C", "C", "C", "C", "C", "C", "C", "C", "C", "C", "C", "C", "C", "C", "C", "C", "C", "C", "C", "C", "C", "C", "C", "C", "C", "C", "C", "C", "C", "C", "C", "C", "C", "C", "C", "C", "C", "C", "C", "C", "C", "C", "C", "C", "C", "C", "C", "C", "C", "C", "C", "C", "C", "C", "C", "C", "C", "C", "C", "C", "C", "C", "C", "C", "C", "C", "C", "B", "B", "B", "B", "Fe", "Fe", "B", "B", "B", "B", "B", "B", "B", "B", "Fe", "Fe", "B", "B", "B", "B", "B", "B", "B", "B", "Fe", "Fe", "B", "B", "B", "B", "B", "B", "B", "B", "Fe", "Fe"], "cartesian_positions_angstrom": [[-2.284, 2.274, -12.09], [0.267, 0.447, -12.022], [-1.53, 3.891, -11.952], [1.489, 2.757, -11.91], [-1.18, 0.999, -11.255], [-3.22, 3.411, -11.203], [0.076, 3.326, -11.132], [-2.5, 5.058, -11.009], [-0.646, 4.981, -10.379], [0.753, 1.546, -10.382], [-1.205, 1.554, -9.562], [-0.366, 2.987, -9.511], [-2.202, 2.896, -9.493], [-2.441, 5.796, -9.353], [-2.498, 7.027, -8.221], [-3.78, 4.43, -8.219], [1.276, 4.369, -8.189], [-2.505, 3.634, -8.173], [-0.019, 3.604, -8.138], [-1.266, 4.515, -8.121], [1.245, 1.78, -6.955], [-1.243, 1.76, -6.939], [-0.01, 2.664, -6.922], [-2.5, 2.675, -6.922], [-2.513, 6.224, -6.904], [-1.249, 5.38, -6.906], [-3.777, 4.449, -5.677], [-2.504, 3.568, -5.671], [1.257, 4.456, -5.665], [-5.042, 3.569, -5.668], [0.004, 3.556, -5.664], [-1.246, 4.456, -5.651], [-3.773, 5.342, -4.412], [-1.257, 1.782, -4.405], [-2.512, 2.676, -4.408], [0.002, 2.671, -4.408], [-1.256, 5.346, -4.401], [-2.516, 6.236, -4.411], [-2.518, 3.561, -3.147], [-1.259, 4.451, -3.147], [-2.518, 7.121, -3.147], [-3.777, 4.451, -3.147], [0.0, 3.561, -3.147], [-1.259, 0.89, -3.147], [-1.259, 5.341, -1.888], [-2.518, 2.67, -1.888], [-3.777, 5.341, -1.888], [-2.518, 6.231, -1.888], [-1.259, 1.78, -1.888], [0.0, 2.67, -1.888], [-2.518, 3.561, -0.629], [-1.259, 4.451, -0.629], [-2.518, 7.121, -0.629], [-3.777, 4.451, -0.629], [0.0, 3.561, -0.629], [1.259, 4.451, -0.629], [-1.259, 5.341, 0.629], [-2.518, 2.67, 0.629], [-3.777, 5.341, 0.629], [-2.518, 6.231, 0.629], [-1.259, 1.78, 0.629], [0.0, 2.67, 0.629], [-2.518, 3.561, 1.888], [-1.259, 4.451, 1.888], [-2.518, 7.121, 1.888], [-3.777, 4.451, 1.888], [0.0, 3.561, 1.888], [1.259, 4.451, 1.888], [-1.259, 5.341, 3.147], [-2.518, 2.67, 3.147], [-3.777, 5.341, 3.147], [-2.518, 6.231, 3.147], [-1.259, 1.78, 3.147], [0.0, 2.67, 3.147], [-1.258, 4.452, 4.404], [1.257, 4.45, 4.405], [-0.001, 3.562, 4.403], [-0.0, 0.004, 4.409], [-2.516, 3.564, 4.404], [-3.776, 4.452, 4.407], [-0.003, 2.666, 5.655], [-1.259, 5.342, 5.66], [-2.517, 6.234, 5.669], [-2.514, 2.668, 5.658], [-1.26, 1.772, 5.665], [-3.775, 5.341, 5.665], [-0.009, 3.555, 6.908], [-1.258, 4.457, 6.915], [-2.516, 3.56, 6.917], [-3.769, 4.449, 6.92], [1.248, 4.443, 6.924], [-2.513, 7.125, 6.934], [1.254, 1.789, 8.162], [-0.008, 2.632, 8.161], [-1.244, 5.352, 8.175], [-1.272, 1.777, 8.177], [-2.528, 2.688, 8.19], [-2.503, 6.229, 8.212], [-0.001, 3.503, 9.37], [-1.243, 4.415, 9.389], [1.244, 4.378, 9.426], [-2.532, 3.642, 9.44], [-3.794, 4.541, 9.474], [0.004, 0.021, 9.479], [1.189, 2.212, 10.608], [-1.579, 1.546, 10.754], [-0.894, 5.023, 10.766], [-2.568, 2.895, 10.813], [-0.606, 3.031, 11.631], [-2.006, 6.463, 11.637], [1.246, 2.942, 12.264], [-1.329, 4.683, 12.387], [-0.558, 1.034, 12.454], [-2.594, 3.452, 12.507], [-2.743, 5.251, 13.164], [0.274, 4.117, 13.206], [-4.042, 3.997, 13.273], [-1.485, 2.174, 13.343], [0.47, 2.16, 14.136], [-0.813, 5.722, 14.106], [-2.606, 5.659, 14.952], [-0.081, 3.879, 14.959], [-1.358, 2.562, 15.121], [-4.306, 3.743, 15.103], [-1.479, 4.416, 15.767], [1.462, 3.229, 15.775], [-2.753, 3.095, 15.924], [-0.233, 1.308, 15.93], [-3.304, 4.819, 16.746], [0.475, 4.819, 16.747], [-1.338, 4.768, 17.565], [1.179, 2.98, 17.572], [-0.096, 1.664, 17.728], [-3.039, 2.847, 17.72], [-0.217, 3.518, 18.373], [-2.307, 5.894, 18.392], [-1.492, 2.197, 18.536], [-4.002, 3.977, 18.542], [-2.043, 3.918, 19.356], [1.762, 3.917, 19.39]]}, "structure_relaxed_in_r2scan": {"lattice_angstrom": [[2.518, 3.561, 0.0], [-5.035, 3.561, 0.0], [-0.156, -2.04, 32.312]], "species": ["B", "B", "B", "B", "B", "B", "B", "B", "Fe", "Fe", "B", "B", "B", "B", "C", "C", "C", "C", "C", "C", "C", "C", "C", "C", "C", "C", "C", "C", "C", "C", "C", "C", "C", "C", "C", "C", "C", "C", "C", "C", "C", "C", "C", "C", "C", "C", "C", "C", "C", "C", "C", "C", "C", "C", "C", "C", "C", "C", "C", "C", "C", "C", "C", "C", "C", "C", "C", "C", "C", "C", "C", "C", "C", "C", "C", "C", "C", "C", "C", "C", "C", "C", "C", "C", "C", "C", "C", "C", "C", "C", "C", "C", "C", "C", "C", "C", "C", "C", "C", "C", "C", "C", "C", "C", "B", "B", "B", "B", "Fe", "Fe", "B", "B", "B", "B", "B", "B", "B", "B", "Fe", "Fe", "B", "B", "B", "B", "B", "B", "B", "B", "Fe", "Fe", "B", "B", "B", "B", "B", "B", "B", "B", "Fe", "Fe"], "cartesian_positions_angstrom": [[-2.37, 2.334, -12.099], [0.19, 0.478, -12.048], [-1.583, 3.958, -11.96], [1.424, 2.79, -11.947], [-1.238, 1.046, -11.248], [-3.277, 3.444, -11.229], [0.01, 3.376, -11.146], [-2.533, 5.117, -11.013], [-0.662, 5.014, -10.361], [0.678, 1.59, -10.472], [-1.218, 1.568, -9.563], [-0.402, 3.017, -9.52], [-2.241, 2.854, -9.434], [-2.478, 5.821, -9.37], [-2.512, 7.038, -8.224], [-3.786, 4.424, -8.211], [1.269, 4.372, -8.182], [-2.511, 3.635, -8.153], [-0.028, 3.599, -8.132], [-1.263, 4.503, -8.106], [1.245, 1.784, -6.96], [-1.25, 1.766, -6.94], [-0.012, 2.662, -6.92], [-2.509, 2.676, -6.905], [-2.519, 6.235, -6.909], [-1.258, 5.39, -6.908], [-3.783, 4.454, -5.674], [-2.513, 3.573, -5.663], [1.256, 4.452, -5.668], [-5.041, 3.567, -5.664], [-0.005, 3.564, -5.663], [-1.255, 4.459, -5.657], [-3.779, 5.347, -4.408], [-1.26, 1.778, -4.406], [-2.515, 2.674, -4.405], [-0.005, 2.673, -4.409], [-1.258, 5.349, -4.402], [-2.52, 6.235, -4.407], [-2.518, 3.561, -3.147], [-1.259, 4.451, -3.147], [-2.518, 7.121, -3.147], [-3.777, 4.451, -3.147], [0.0, 3.561, -3.147], [-1.259, 0.89, -3.147], [-1.259, 5.341, -1.888], [-2.518, 2.67, -1.888], [-3.777, 5.341, -1.888], [-2.518, 6.231, -1.888], [-1.259, 1.78, -1.888], [0.0, 2.67, -1.888], [-2.518, 3.561, -0.629], [-1.259, 4.451, -0.629], [-2.518, 7.121, -0.629], [-3.777, 4.451, -0.629], [0.0, 3.561, -0.629], [1.259, 4.451, -0.629], [-1.259, 5.341, 0.629], [-2.518, 2.67, 0.629], [-3.777, 5.341, 0.629], [-2.518, 6.231, 0.629], [-1.259, 1.78, 0.629], [0.0, 2.67, 0.629], [-2.518, 3.561, 1.888], [-1.259, 4.451, 1.888], [-2.518, 7.121, 1.888], [-3.777, 4.451, 1.888], [0.0, 3.561, 1.888], [1.259, 4.451, 1.888], [-1.259, 5.341, 3.147], [-2.518, 2.67, 3.147], [-3.777, 5.341, 3.147], [-2.518, 6.231, 3.147], [-1.259, 1.78, 3.147], [0.0, 2.67, 3.147], [-1.262, 4.455, 4.406], [1.256, 4.448, 4.404], [-0.006, 3.562, 4.404], [-0.001, 0.003, 4.408], [-2.52, 3.564, 4.404], [-3.778, 4.454, 4.408], [-0.008, 2.667, 5.662], [-1.259, 5.351, 5.66], [-2.519, 6.237, 5.674], [-2.518, 2.679, 5.666], [-1.267, 1.778, 5.659], [-3.778, 5.347, 5.663], [-0.009, 3.561, 6.915], [-1.258, 4.46, 6.914], [-2.516, 3.57, 6.925], [-3.771, 4.457, 6.923], [1.247, 4.452, 6.926], [-2.515, 7.136, 6.937], [1.26, 1.789, 8.169], [-0.005, 2.628, 8.166], [-1.248, 5.347, 8.18], [-1.272, 1.78, 8.175], [-2.532, 2.69, 8.193], [-2.498, 6.232, 8.213], [-0.002, 3.512, 9.365], [-1.236, 4.416, 9.397], [1.249, 4.377, 9.419], [-2.532, 3.64, 9.439], [-3.788, 4.537, 9.479], [0.005, 0.027, 9.467], [1.22, 2.197, 10.627], [-1.535, 1.604, 10.698], [-0.856, 5.002, 10.78], [-2.558, 2.891, 10.823], [-0.597, 3.006, 11.623], [-1.937, 6.429, 11.729], [1.274, 2.902, 12.271], [-1.27, 4.644, 12.405], [-0.501, 1.015, 12.487], [-2.54, 3.414, 12.506], [-2.684, 5.23, 13.205], [0.324, 4.062, 13.218], [-3.968, 3.981, 13.305], [-1.408, 2.125, 13.358], [0.539, 2.107, 14.213], [-0.761, 5.68, 14.137], [-2.534, 5.627, 14.997], [-0.014, 3.834, 14.978], [-1.289, 2.495, 15.135], [-4.218, 3.704, 15.135], [-1.4, 4.394, 15.8], [1.52, 3.174, 15.819], [-2.67, 3.062, 15.937], [-0.163, 1.254, 15.962], [-3.226, 4.77, 16.785], [0.551, 4.77, 16.785], [-1.253, 4.726, 17.608], [1.254, 2.918, 17.633], [-0.016, 1.585, 17.77], [-2.936, 2.806, 17.751], [-0.127, 3.485, 18.436], [-2.234, 5.837, 18.435], [-1.402, 2.146, 18.592], [-3.918, 3.913, 18.573], [-1.955, 3.873, 19.357], [1.862, 3.861, 19.433]]}}, {"contact_face": "(010)", "contact_strains_percent": [2.9, -3.4], "area_angstrom2": 26.9, "formula": "C84B44Fe13", "electron_barrier_eV": 4.47, "hole_barrier_eV": 0.83, "interface_energy_J_per_m2": 4.31, "rough_electron_barriers_at_the_semiconductors_upper_and_lower_faces_from_the_field_in_its_middle_eV": [4.54, 4.4], "k_mesh": [6, 4, 1], "largest_force_eV_per_angstrom": 0.347, "relaxation_settled": true, "thickest_mixed_layer_angstrom": 0.0, "contact_atoms": 57, "contact_atoms_over_3.6_angstrom_from_the_semiconductors": 38, "structure_from_the_learned_potential": {"lattice_angstrom": [[2.518, 3.561, 0.0], [-5.035, 3.561, 0.0], [2.825, -1.147, 33.168]], "species": ["B", "B", "B", "B", "B", "B", "B", "B", "Fe", "Fe", "Fe", "B", "B", "C", "C", "C", "C", "C", "C", "C", "C", "C", "C", "C", "C", "C", "C", "C", "C", "C", "C", "C", "C", "C", "C", "C", "C", "C", "C", "C", "C", "C", "C", "C", "C", "C", "C", "C", "C", "C", "C", "C", "C", "C", "C", "C", "C", "C", "C", "C", "C", "C", "C", "C", "C", "C", "C", "C", "C", "C", "C", "C", "C", "C", "C", "C", "C", "C", "C", "C", "C", "C", "C", "C", "C", "C", "C", "C", "C", "C", "C", "C", "C", "C", "C", "C", "C", "B", "B", "Fe", "Fe", "B", "B", "B", "B", "B", "B", "B", "B", "Fe", "Fe", "B", "B", "B", "B", "B", "B", "B", "B", "Fe", "Fe", "B", "B", "B", "B", "B", "B", "B", "B", "Fe", "Fe", "B", "B", "B", "B", "B", "B", "B", "B", "Fe", "Fe"], "cartesian_positions_angstrom": [[-1.768, 4.981, -12.0], [0.808, 3.202, -11.967], [-0.189, 1.65, -11.707], [-2.82, 3.45, -11.689], [-2.787, 6.188, -11.072], [-0.307, 4.146, -10.822], [-1.336, 2.65, -10.755], [-4.256, 4.001, -10.767], [-2.32, 4.492, -10.128], [0.533, 2.341, -9.98], [-3.036, 2.321, -9.858], [-2.514, 6.445, -9.492], [-1.287, 1.761, -9.327], [-1.232, 4.41, -8.237], [-2.559, 3.584, -8.216], [0.013, 3.517, -8.166], [0.008, 0.044, -8.128], [-3.794, 4.47, -8.128], [1.254, 4.414, -8.107], [-1.261, 5.34, -6.961], [-2.522, 2.663, -6.936], [1.273, 1.796, -6.918], [-2.508, 6.232, -6.912], [0.004, 2.648, -6.916], [-1.266, 1.784, -6.892], [-1.251, 4.451, -5.675], [-2.512, 3.563, -5.675], [-5.03, 3.567, -5.655], [1.243, 4.447, -5.654], [-3.764, 4.448, -5.652], [-0.007, 3.547, -5.656], [-1.26, 5.343, -4.406], [-2.518, 2.67, -4.412], [-2.515, 6.234, -4.4], [-1.264, 1.773, -4.402], [-0.002, 2.66, -4.398], [1.264, 1.78, -4.404], [-2.518, 3.561, -3.147], [-1.259, 4.451, -3.147], [-2.518, 7.121, -3.147], [-3.777, 4.451, -3.147], [0.0, 3.561, -3.147], [-1.259, 0.89, -3.147], [-1.259, 5.341, -1.888], [-2.518, 2.67, -1.888], [-3.777, 5.341, -1.888], [-2.518, 6.231, -1.888], [-1.259, 1.78, -1.888], [0.0, 2.67, -1.888], [-2.518, 3.561, -0.629], [-1.259, 4.451, -0.629], [-2.518, 7.121, -0.629], [-3.777, 4.451, -0.629], [0.0, 3.561, -0.629], [1.259, 4.451, -0.629], [-1.259, 5.341, 0.629], [-2.518, 2.67, 0.629], [-3.777, 5.341, 0.629], [-2.518, 6.231, 0.629], [-1.259, 1.78, 0.629], [0.0, 2.67, 0.629], [-2.518, 3.561, 1.888], [-1.259, 4.451, 1.888], [-2.518, 7.121, 1.888], [-3.777, 4.451, 1.888], [0.0, 3.561, 1.888], [1.259, 4.451, 1.888], [-1.259, 5.341, 3.147], [-2.518, 2.67, 3.147], [-3.777, 5.341, 3.147], [-2.518, 6.231, 3.147], [-1.259, 1.78, 3.147], [0.0, 2.67, 3.147], [0.003, 3.56, 4.402], [-1.259, 4.45, 4.4], [-2.519, 3.558, 4.406], [1.26, 4.454, 4.405], [-0.001, 0.001, 4.408], [-3.776, 4.451, 4.408], [0.004, 2.676, 5.663], [-1.268, 5.334, 5.657], [-2.525, 2.662, 5.664], [-1.256, 1.786, 5.662], [1.265, 1.786, 5.668], [-2.514, 6.241, 5.675], [-1.275, 4.44, 6.907], [0.012, 3.583, 6.907], [1.277, 4.433, 6.938], [-2.535, 3.579, 6.934], [-3.779, 4.455, 6.95], [-5.031, 3.562, 6.96], [-1.263, 1.875, 8.083], [-2.52, 2.581, 8.092], [0.033, 2.664, 8.139], [-1.294, 5.342, 8.147], [1.26, 1.79, 8.206], [-2.509, 6.233, 8.218], [-1.281, 4.547, 9.507], [-0.031, 3.395, 9.514], [-4.396, 4.012, 9.899], [-1.883, 2.273, 10.042], [1.137, 3.815, 10.731], [-1.399, 5.667, 10.79], [-2.443, 4.201, 10.81], [0.103, 2.338, 10.867], [-2.461, 6.8, 11.629], [0.076, 5.018, 11.725], [-3.905, 4.748, 11.841], [-1.406, 2.949, 11.945], [-1.846, 4.976, 12.649], [0.668, 3.211, 12.645], [-4.815, 3.469, 13.312], [-2.284, 1.699, 13.362], [-3.753, 4.955, 13.549], [-1.226, 3.201, 13.597], [-1.237, 5.864, 14.289], [1.291, 4.077, 14.292], [-2.295, 4.371, 14.571], [0.238, 2.579, 14.567], [-4.37, 4.089, 15.245], [-1.854, 2.308, 15.259], [-1.434, 5.584, 15.94], [1.091, 3.798, 15.941], [-2.487, 4.093, 16.221], [0.038, 2.304, 16.218], [-2.479, 6.767, 16.904], [0.033, 4.976, 16.91], [-3.953, 4.685, 17.218], [-1.43, 2.91, 17.184], [-1.868, 4.99, 17.876], [0.676, 3.183, 17.868], [-4.804, 3.492, 18.576], [-2.282, 1.71, 18.545], [-3.754, 4.965, 18.886], [-1.211, 3.212, 18.819], [-1.235, 5.888, 19.531], [1.295, 4.077, 19.541], [-2.262, 4.386, 19.814], [0.233, 2.602, 19.822], [-4.363, 4.098, 20.599], [-1.862, 2.337, 20.426]]}, "structure_relaxed_in_r2scan": {"lattice_angstrom": [[2.518, 3.561, 0.0], [-5.035, 3.561, 0.0], [2.829, -1.084, 33.265]], "species": ["B", "B", "B", "B", "B", "B", "B", "B", "Fe", "Fe", "Fe", "B", "B", "C", "C", "C", "C", "C", "C", "C", "C", "C", "C", "C", "C", "C", "C", "C", "C", "C", "C", "C", "C", "C", "C", "C", "C", "C", "C", "C", "C", "C", "C", "C", "C", "C", "C", "C", "C", "C", "C", "C", "C", "C", "C", "C", "C", "C", "C", "C", "C", "C", "C", "C", "C", "C", "C", "C", "C", "C", "C", "C", "C", "C", "C", "C", "C", "C", "C", "C", "C", "C", "C", "C", "C", "C", "C", "C", "C", "C", "C", "C", "C", "C", "C", "C", "C", "B", "B", "Fe", "Fe", "B", "B", "B", "B", "B", "B", "B", "B", "Fe", "Fe", "B", "B", "B", "B", "B", "B", "B", "B", "Fe", "Fe", "B", "B", "B", "B", "B", "B", "B", "B", "Fe", "Fe", "B", "B", "B", "B", "B", "B", "B", "B", "Fe", "Fe"], "cartesian_positions_angstrom": [[-1.746, 4.941, -12.042], [0.794, 3.184, -12.014], [-0.23, 1.633, -11.802], [-2.834, 3.394, -11.766], [-2.794, 6.149, -11.115], [-0.348, 4.196, -10.933], [-1.494, 2.498, -10.854], [-4.275, 3.991, -10.834], [-2.341, 4.432, -10.203], [0.452, 2.388, -10.125], [-3.131, 2.305, -9.785], [-2.663, 6.415, -9.525], [-1.299, 1.826, -9.32], [-1.222, 4.418, -8.241], [-2.527, 3.585, -8.215], [0.014, 3.52, -8.207], [0.007, 0.027, -8.161], [-3.773, 4.433, -8.136], [1.257, 4.421, -8.132], [-1.246, 5.341, -6.963], [-2.508, 2.665, -6.928], [1.266, 1.796, -6.941], [-2.504, 6.225, -6.927], [0.003, 2.662, -6.938], [-1.256, 1.774, -6.902], [-1.249, 4.457, -5.677], [-2.512, 3.572, -5.676], [-5.029, 3.559, -5.671], [1.26, 4.456, -5.652], [-3.771, 4.453, -5.662], [0.004, 3.562, -5.675], [-1.255, 5.346, -4.407], [-2.512, 2.675, -4.411], [-2.514, 6.237, -4.407], [-1.253, 1.781, -4.398], [0.001, 2.679, -4.411], [1.26, 1.786, -4.405], [-2.518, 3.561, -3.147], [-1.259, 4.451, -3.147], [-2.518, 7.121, -3.147], [-3.777, 4.451, -3.147], [0.0, 3.561, -3.147], [-1.259, 0.89, -3.147], [-1.259, 5.341, -1.888], [-2.518, 2.67, -1.888], [-3.777, 5.341, -1.888], [-2.518, 6.231, -1.888], [-1.259, 1.78, -1.888], [0.0, 2.67, -1.888], [-2.518, 3.561, -0.629], [-1.259, 4.451, -0.629], [-2.518, 7.121, -0.629], [-3.777, 4.451, -0.629], [0.0, 3.561, -0.629], [1.259, 4.451, -0.629], [-1.259, 5.341, 0.629], [-2.518, 2.67, 0.629], [-3.777, 5.341, 0.629], [-2.518, 6.231, 0.629], [-1.259, 1.78, 0.629], [0.0, 2.67, 0.629], [-2.518, 3.561, 1.888], [-1.259, 4.451, 1.888], [-2.518, 7.121, 1.888], [-3.777, 4.451, 1.888], [0.0, 3.561, 1.888], [1.259, 4.451, 1.888], [-1.259, 5.341, 3.147], [-2.518, 2.67, 3.147], [-3.777, 5.341, 3.147], [-2.518, 6.231, 3.147], [-1.259, 1.78, 3.147], [0.0, 2.67, 3.147], [-0.001, 3.566, 4.395], [-1.262, 4.452, 4.399], [-2.518, 3.56, 4.409], [1.262, 4.45, 4.408], [0.002, -0.001, 4.412], [-3.775, 4.45, 4.411], [0.004, 2.676, 5.648], [-1.264, 5.338, 5.654], [-2.519, 2.659, 5.667], [-1.253, 1.785, 5.667], [1.259, 1.784, 5.672], [-2.518, 6.227, 5.671], [-1.267, 4.45, 6.903], [0.005, 3.57, 6.893], [1.268, 4.418, 6.941], [-2.524, 3.591, 6.934], [-3.777, 4.45, 6.95], [-5.033, 3.559, 6.951], [-1.272, 1.864, 8.07], [-2.508, 2.594, 8.085], [0.014, 2.671, 8.128], [-1.276, 5.34, 8.146], [1.251, 1.797, 8.204], [-2.507, 6.226, 8.204], [-1.32, 4.549, 9.512], [-0.034, 3.391, 9.511], [-4.421, 4.018, 9.926], [-1.888, 2.299, 10.065], [1.128, 3.831, 10.728], [-1.43, 5.683, 10.796], [-2.471, 4.209, 10.818], [0.091, 2.349, 10.882], [-2.475, 6.82, 11.638], [0.06, 5.041, 11.725], [-3.918, 4.764, 11.843], [-1.423, 2.96, 11.939], [-1.859, 4.997, 12.671], [0.65, 3.232, 12.664], [-4.832, 3.482, 13.32], [-2.306, 1.702, 13.373], [-3.775, 4.963, 13.542], [-1.256, 3.2, 13.591], [-1.26, 5.87, 14.302], [1.269, 4.08, 14.304], [-2.321, 4.375, 14.558], [0.213, 2.582, 14.553], [-4.388, 4.104, 15.262], [-1.871, 2.325, 15.272], [-1.435, 5.616, 15.961], [1.088, 3.833, 15.962], [-2.487, 4.125, 16.216], [0.034, 2.343, 16.211], [-2.484, 6.797, 16.931], [0.032, 5.014, 16.931], [-3.951, 4.725, 17.195], [-1.431, 2.941, 17.18], [-1.876, 4.998, 17.875], [0.652, 3.202, 17.871], [-4.832, 3.484, 18.604], [-2.308, 1.704, 18.58], [-3.777, 4.973, 18.864], [-1.24, 3.204, 18.834], [-1.266, 5.868, 19.57], [1.254, 4.072, 19.573], [-2.299, 4.383, 19.802], [0.213, 2.606, 19.827], [-4.366, 4.122, 20.53], [-1.877, 2.355, 20.443]]}}], "notes_on_the_results": {"notes": ["the search could add or remove atoms at the chemical potentials given, as if from a reservoir, and the interface energy includes what that gained; had the two crystals been their only source, with pure elements left over, the same cells would give 3.93 J/m², or less if those elements reacted in turn"]}, "run_times": ["structure search with the learned potential PET-MAD, 2 runs (140 to 141 atoms): 1,008 to 1,128 s each on 16 vCPUs (Intel Xeon).", "r²SCAN relaxation in our DFT code, 2 runs (140 to 141 atoms): 166 to 172 s each on 16 vCPUs (Intel Xeon).", "r²SCAN single point in our DFT code (140 atoms): 258 s on 16 vCPUs (Intel Xeon).", "r²SCAN single point in our DFT code (141 atoms): 69 s on 16 vCPUs (Intel Xeon)."]}